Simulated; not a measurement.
{"formula": "C14H16BrNO4", "space_group": "P2_1", "property": "band gap", "method": {"name": "HSE06, without phonons or spin–orbit coupling, but for the values that name the coupling", "program": "dft", "known_error": ""}, "notes": ["Coordinates of k are in the reciprocal axes of the conventional cell."], "caution": "The crystal's structure or ground state is in some doubt; see the notes after the results.", "structure": {"cell": {"a": 8.734, "b": 6.145, "c": 13.705, "beta": 110.5}, "sites": [["C", "2a", 0.0666, 0.083, 0.2891], ["C", "2a", 0.1185, 0.9025, 0.2483], ["C", "2a", 0.1368, 0.1303, 0.3943], ["C", "2a", 0.2417, 0.7714, 0.3142], ["C", "2a", 0.1944, 0.9043, 0.9466], ["C", "2a", 0.2588, 1, 0.4608], ["C", "2a", 0.2261, 0.2164, 0.0574], ["C", "2a", 0.2483, 0.4951, 0.186], ["C", "2a", 0.3115, 0.8208, 0.4202], ["C", "2a", 0.3047, 0.2298, 0.755], ["C", "2a", 0.3082, 0.2997, 0.1633], ["C", "2a", 0.3316, 0.7681, 0.9362], ["C", "2a", 0.3587, 0.4177, 0.7044], ["C", "2a", 0.4403, 0.1907, 0.2452], ["H", "2a", 0.0284, 0.6867, 0.7614], ["H", "2a", 0.0613, 0.8671, 0.1661], ["H", "2a", 0.0903, 0.8038, 0.9447], ["H", "2a", 0.1527, 0.5772, 0.124], ["H", "2a", 0.1531, 1.0302, 0.887], ["H", "2a", 0.1953, 0.1552, 0.6996], ["H", "2a", 0.3097, 0.0324, 0.5436], ["H", "2a", 0.2639, 0.542, 0.6757], ["H", "2a", 0.2756, 0.2861, 0.8221], ["H", "2a", 0.2916, 0.6824, 0.8618], ["H", "2a", 0.3703, 0.6462, 0.9979], ["H", "2a", 0.4042, 0.7157, 0.4723], ["H", "2a", 0.3876, 0.4938, 0.3342], ["H", "2a", 0.3942, 0.3686, 0.6387], ["H", "2a", 0.4004, 0.1064, 0.7813], ["H", "2a", 0.4363, 0.8694, 0.9404], ["O", "2a", 0.1364, 0.327, -0.0143], ["O", "2a", 0.255, 1.0053, 0.048], ["O", "2a", 0.4989, 0.513, 0.7835], ["O", "2a", 0.5012, 0.7608, 0.6648], ["N", "2a", 0.2992, 0.5848, 0.2802], ["Br", "2a", 0.0597, 0.3739, 0.4488]], "relaxed_in": "r²SCAN+rVV10", "starting_structure": "a measured one from the Crystallography Open Database"}, "values": {"band_gap_eV": 3.44, "gap_type": "direct", "valence_top_at": "zone-boundary point k = (0.5, 0, −0.5)", "conduction_bottom_at": "zone-boundary point k = (0.5, 0, −0.5)", "least_direct_gap_eV": 3.44, "band_gap_with_spin_orbit_eV": 3.43}, "ground_state": {"method": "r²SCAN+rVV10", "program": "dft", "energy_above_hull_meV_per_atom": 221, "band_gap_eV": 2.74, "magnetic_order": "none"}, "notes_on_the_results": {"notes": ["The gap with spin–orbit coupling is HSE06's, less the 0.01 eV that the coupling takes from the gap in r²SCAN on this structure.", "The remaining notes are on the crystal's structure and ground state.", "The crystal's relaxation moved far from the starting structure.", "Its volume ends 9% smaller than in the measured structure from which it began. The calculation leaves out thermal and zero-point expansion."]}, "run_times": {"this_property": ["HSE06 single point with band energies (72 atoms, 18 k-points, bands at 6 k-points): 29 s on 32 vCPUs (AMD EPYC).", "r²SCAN single point, 2 runs (72 atoms): 11 s (18 k-points) and 29 s (60 k-points) on 16 vCPUs (Intel Xeon).", "r²SCAN single point with band energies, 2 runs (72 atoms, 18 k-points): 21 s (bands at 26 k-points) and 37 s (bands at 67 k-points) on 16 vCPUs (Intel Xeon).", "r²SCAN+SOC single point with band energies (72 atoms, 18 k-points, with a search for the band edges over many further k-points): 4.7 min on 16 vCPUs (Intel Xeon).", "Together these used 2.0 vCPU-hours.", "Of these, the runs added for a study of the band edges with spin–orbit coupling (methods run: r²SCAN, r²SCAN+SOC) used 1.7 vCPU-hours.", "A calculation may also rest on runs that weren't added for it."]}}